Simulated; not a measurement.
{"formula": "Ba2ZnF6", "space_group": "P2_1/c", "property": "elastic stiffness", "method": {"name": "r²SCAN, from the stresses under strains of about 1% with the atoms relaxed, at 0 K", "program": "dft", "known_error": "In our tests of r²SCAN on semiconductors and insulators without moments, the bulk modulus was typically 6% from the measured one (167 crystals), and the shear modulus 4%, mostly too high (57)."}, "notes": ["The constants are the independent ones, in Voigt's notation, with x along a and y in the plane of a and b.", "The first three moduli are a polycrystal's, as Hill's means of Reuss's and Voigt's bounds, and they give the sound speeds and the Debye temperature. The hydrostatic bulk modulus is a single crystal's, in the limit of zero pressure. The minimum conductivity is Cahill's estimate of what vibrations alone would carry in the same solid fully disordered, at high temperature, and isn't the crystal's.", "An elastically stable crystal can still have unstable vibrations.", "The remaining notes are on the crystal's structure and ground state.", "The gap of a halide in r²SCAN is typically 25 to 35% too narrow, by our tests."], "caution": "The crystal's structure or ground state is in some doubt; see the notes after the results.", "structure": {"cell": {"a": 5.506, "b": 6.912, "c": 9.423, "beta": 121.16}, "sites": [["Ba", "4e", 0.2837, 0.0974, 0.7356], ["Zn", "2a", 0, 0, 0], ["F", "4e", 0.1484, 0.0366, 0.2415], ["F", "4e", 0.1956, 0.7296, 0.057], ["F", "4e", 0.3483, 0.1436, 0.0388]], "relaxed_in": "r²SCAN", "starting_structure": "a calculated one from the Alexandria database"}, "values": {"bulk_modulus_GPa": 38.5, "shear_modulus_GPa": 17.4, "young_modulus_GPa": 45.3, "poisson_ratio": 0.3, "elastically_stable": true, "elastic_constants_GPa": {"C11": 39.6, "C12": 31.2, "C13": 25.1, "C22": 70.9, "C23": 41.7, "C33": 74.4, "C44": 23.6, "C55": 18.4, "C66": 24.7, "C15": 3.6, "C25": -2.0, "C35": 11.1, "C46": 2.8}, "density_g_per_cm3": 4.91, "hydrostatic_bulk_modulus_GPa": 34.7, "bulk_modulus_bounds_GPa": [34.7, 42.3], "shear_modulus_bounds_GPa": [15.6, 19.1], "universal_anisotropy_index": 1.3, "bulk_over_shear_modulus": 2.22, "young_moduli_along_x_y_z_GPa": [24.4, 34.1, 41.1], "linear_compressibilities_along_x_y_z_per_TPa": [21.2, 0.11, 7.53], "longitudinal_sound_speed_km_per_s": 3.54, "transverse_sound_speed_km_per_s": 1.88, "mean_sound_speed_km_per_s": 2.1, "debye_temperature_K": 243, "minimum_lattice_thermal_conductivity_W_per_m_K": 0.61}, "ground_state": {"method": "r²SCAN", "program": "dft", "energy_above_hull_meV_per_atom": 41, "magnetic_order": "none"}, "notes_on_the_results": {"notes": ["The remaining notes are on the crystal's structure and ground state.", "The crystal lies 41 meV per atom above another structure of this formula, one built by analogy with a form of Ba₂CuF₆, in space group Cmce.", "Another structure of this formula, one from the Materials Project in space group I4/mmm, lies 36 meV per atom below the crystal."]}, "run_times": {"this_property": ["r²SCAN relaxation in a fixed cell for the elastic constants, 9 runs (18 atoms, 72 k-points): from 9 s to 30 s (both of those: 4 steps) on 16 vCPUs, summing to 2.5 min."]}}